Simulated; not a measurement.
{"step": "Ni(EtCp)2* → Ni(cyclo[C(CHCH3)CHCHCHCH])(EtCp)* + H*", "abbreviations": {"EtCp": "ethylcyclopentadienyl, C7H9"}, "face": "Ni₂Al₃(10-11)", "about": "Part of a network of reactions for the thermal atomic layer deposition of Ni2Al3 on itself. The slab was cut from the crystal at rev-vdW-DF2's lattice (a = 4.023, c = 4.895 Å), and is 8.5 Å thick, with its lowest 56% of atoms held and Al outermost. In rev-vdW-DF2 it had the lowest surface energy of 27 endings of 9 low-index faces that aren't polar, each in its smallest cell, at chemical potentials midway between those of the film's equilibria with its two neighbouring solids. In rev-vdW-DF2's tests of this slab with Cl, CO and an adatom, a finer k-mesh than the energies' moved an energy of adsorption by up to 0.01 eV (0.9%), a wider cell (where the site was the same) by 0.01 eV (0.9%), and more held layers by 0.04 eV (2.9%), where the percentages are of those energies' mean size.", "method": "Plane-wave PAW DFT in our DFT code. rev-vdW-DF2 made the structures and vibrations, from starts that learned potentials proposed, and r²SCAN+rVV10, optB88-vdW and RPBE are single points on those structures. optB88-vdW is close kin to rev-vdW-DF2, so their agreement shows little, and RPBE has no dispersion, so it binds large fragments too weakly. A star marks what is adsorbed. Each fragment is alone in its cell on a clean face, where a film that grows is crowded and rough. Energies are electronic, with no zero-point energy unless they say so. The slab is Al96Ni48, with its lowest 80 atoms held, in a cell of 1.93 nm² by 30 Å, with a dipole correction. Its k-mesh is 2×2 shifted for structures and 3×3 for energies, which are extrapolated from a Gaussian smearing of 0.2 eV. Each energy had a search for lower electronic states. rev-vdW-DF2's also tested for a magnet, and the other methods have spin only where it found one. Wavenumbers are with the slab held still, so by the reduced mass the stretch of a bond to one of its atoms is too low, by up to about half where that atom is much the lighter. Reactants and products are each at their lowest found, and apart, from runs that aren't among those timed here. For a metal complex that any cycle doses, a whole silane, H2, O2, O3 and N2O, that is only among the forms in which it lands from the gas. Free molecules and solids were relaxed in rev-vdW-DF2 too, in cells and meshes of their own, and each method has one cutoff for them and the slab. Atoms count as bonded within 1.22 times the sum of their covalent radii plus 0.1 Å, and hollows of different stacking aren't told apart.", "search": "The learned potential PET-MAD began 18 scans and 40 guesses with the bonds half made, and refined the lowest, which it also tried at 24 other places. Another learned potential climbed from 32 copies of the lowest tops. DFT tried 4 of the lowest paths, and a lower one may exist. Moves between sites and conformers are taken to be faster than the step. One calculator jumped between all these structures, which is the likely cause of any warning on its trajectory's energy.", "known_errors": ["Against 15 barriers of small molecules on Ru, Rh, Ir and NiAl, derived from measurements (three are those of functionals that match molecular beams, one of them RPBE), the mean absolute error was 0.41 eV (46% of the mean size) in rev-vdW-DF2, 0.50 (55%) in r²SCAN+rVV10, 0.35 (39%) in optB88-vdW and 0.16 (18%) in RPBE. On average rev-vdW-DF2 put the 7 from the gas 0.56 eV (77%) too low, the 5 splittings on the surface 0.29 eV (31%) too low and the 3 recombinations 0.28 eV (22%) too high. In rev-vdW-DF2, 29 differences between them of over 0.2 eV (0.87 on average) were 58% off, and 86% had the right sign. So rev-vdW-DF2 missed our pass mark (0.2 eV and 25%, with differences under 50% off and 85% right in sign). RPBE met it. Trends between faces are barely tested. No measured case had a halogen, a precursor or a large ligand, or was on Mo or a silicide.", "In all 26 whole reactions that were checked against tabulated enthalpies (of metal halides, carbonyls and RuO₄), all four methods put the way from the gaseous precursor to the film too far uphill, by a mean 1.6 to 1.9 eV a molecule (47% to 57% of the mean size). Their spread doesn't show this error, and how it's shared among the steps is unknown.", "A random 162 steps were searched again on PET-MAD alone, about three times as hard and from another seed. In rev-vdW-DF2 its top was over 0.1 eV lower (about 14% of a typical barrier) in 24, and that much higher in 11. Only 10 of the lower ones were converged saddles that lead to the products, and those were at most 0.5 eV lower.", "As a test of the program alone, VASP made r²SCAN+rVV10 single points on the same structures for 1099 steps of smaller fragments without spin. Its barriers differed from our DFT code's by a mean 0.004 eV (0.6% of their mean size), and by at most 0.03."], "outcome": "The top is a saddle that was converged on DFT's forces, with a negative curvature along its mode. DFT relaxations from its two sides gave the structures before and after it. Those could stop at 0.05 eV/Å, so either may be a shelf and no true minimum.", "top_above_the_reactants_eV": {"rev-vdW-DF2": 1.06, "r²SCAN+rVV10": 1.14, "optB88-vdW": 1.08, "RPBE": 1.17, "range": "0.11 eV, 10% of their mean size (0.08 eV without RPBE)"}, "top_above_the_free_molecule_eV": {"rev-vdW-DF2": -1.04, "r²SCAN+rVV10": -0.66, "optB88-vdW": -1.11, "RPBE": 0.49, "range": "1.60 eV, 194% of their mean size (0.45 eV without RPBE)", "signs": "differ, but only by RPBE's"}, "reaction_energy_eV": {"rev-vdW-DF2": -2.58, "r²SCAN+rVV10": -2.64, "optB88-vdW": -2.68, "RPBE": -1.81, "range": "0.87 eV, 36% of their mean size (0.10 eV without RPBE)", "signs": "agree"}, "rates": {"about": "By transition-state theory, at kT/h over the highest in free energy of the top and the two sides, with no tunnelling, diffusion or count of equivalent paths. Where two fragments meet, a constant is per site, and is to be multiplied by both coverages. The adsorbate's atoms vibrate harmonically on a rigid slab, with imaginary modes and those under 50 cm⁻¹ raised to that, which understates the entropy of what is loosely bound.", "°C": [200, 300, 400], "forward": {"rev-vdW-DF2_zero_point_change_to_the_top_eV": -0.17, "rev-vdW-DF2_prefactor_over_the_top_at_300_°C_per_s": "1.3e+13", "log10_rate_constant_per_s": {"rev-vdW-DF2": [3.5, 5.3, 6.5], "r²SCAN+rVV10": [2.7, 4.6, 5.9], "optB88-vdW": [3.3, 5.1, 6.3], "RPBE": [2.3, 4.2, 5.6], "range": [1.2, 1.1, 0.9], "range_without_RPBE": [0.8, 0.7, 0.6]}}, "backward": {"rev-vdW-DF2_zero_point_change_to_the_top_eV": 0.06, "rev-vdW-DF2_prefactor_over_the_top_at_300_°C_per_s": "8.4e+12", "log10_rate_constant_per_s": {"rev-vdW-DF2": [-26.4, -19.6, -14.7], "r²SCAN+rVV10": [-27.9, -20.8, -15.8], "optB88-vdW": [-27.7, -20.6, -15.7], "RPBE": [-19.5, -13.8, -9.9], "range": [8.4, 7.0, 5.9], "range_without_RPBE": [1.5, 1.2, 1.1]}}, "from_the_gas": {"about": "Of an ideal gas that is trapped at every collision, and then either leaves or takes this step, on 15 sites a nm².", "collisions_per_site_and_s_at_10_Pa": [5200.0, 4700.0, 4300.0], "log10_chance_per_collision": {"rev-vdW-DF2": [0.0, 0.0, 0.0], "r²SCAN+rVV10": [0.0, -0.4, -1.1], "optB88-vdW": [0.0, 0.0, 0.0], "RPBE": [-11.0, -10.2, -9.6], "range": [11.0, 10.2, 9.6], "range_without_RPBE": [0.0, 0.4, 1.1]}}}, "in_rev-vdW-DF2": {"apart": {"Ni(EtCp)2*": "C to 1 Al (×2)", "Ni(cyclo[C(CHCH3)CHCHCHCH])(EtCp)*": "Ni to 4 Al; C to 1 Al (×4)", "H*": "H to 1 Al"}, "along_the_path": {"before": {"eV_against_the_top_on_the_structures_mesh": -0.97, "parting_C22–H23_Å": 1.11, "bonded": "C to 1 Al (×2)"}, "top": {"eV_against_the_top_on_the_structures_mesh": 0.0, "parting_C22–H23_Å": 1.73, "bonded": "H to 1 Al; C to 1 Al (×2)"}, "after": {"eV_against_the_top_on_the_structures_mesh": -1.11, "parting_C22–H23_Å": 3.03, "bonded": "C to 1 Al (×2); H to 1 Al"}}, "at_the_top": {"bonds_to_the_slab_Å": {"H23–Al(s)": [1.68], "C25–Al(s)": [2.48], "C32–Al(s)": [2.08]}, "own_bonds_Å": {"C2–C6": 1.53, "Ni1–C9": 2.11, "C6–C9": 1.5, "Ni1–C10": 2.16, "C9–C10": 1.43, "Ni1–C12": 2.11, "C10–C12": 1.43, "Ni1–C14": 2.1, "C12–C14": 1.44, "Ni1–C16": 2.08, "C9–C16": 1.45, "C14–C16": 1.42, "C18–C22": 1.5, "C22–C25": 1.41, "Ni1–C26": 2.08, "C25–C26": 1.48, "Ni1–C28": 1.89, "C26–C28": 1.44, "Ni1–C30": 2.04, "C28–C30": 1.45, "C25–C32": 1.52, "C30–C32": 1.5}, "bader_charge_e": -1.42, "bader_charges_e": {"Ni1": 0.55, "C2": 0.03, "C6": 0.07, "C9": -0.09, "C10": -0.1, "C12": -0.12, "C14": -0.12, "C16": -0.12, "C18": 0.03, "C22": -0.01, "C25": -0.25, "C26": -0.13, "C28": -0.18, "C30": -0.16, "C32": -0.52}, "work_function_eV": {"clean": 3.88, "with_it": 3.75}, "largest_move_of_a_slab_atom_Å": 0.3, "wavenumbers_cm-1": "680i 29 36 45 55 66 68 86 97 123 154 168 181 201 213 216 243 270 288 307 348 353 369 409 446 489 560 577 589 598 628 633 635 748 760 763 770 803 807 818 828 833 857 858 888 905 930 956 962 981 1005 1016 1021 1028 1032 1035 1041 1053 1057 1148 1177 1191 1222 1225 1250 1301 1307 1318 1336 1337 1349 1353 1360 1383 1397 1418 1426 1434 1441 1450 1460 1544 2899 2908 2940 2948 2951 2956 3003 3008 3017 3035 3037 3080 3102 3121 3126 3138 3147", "structure_Å": "Ni1 0.00 0.00 4.41; C2 -1.47 -3.36 4.58; H3 -1.24 -2.92 3.60; H4 -0.55 -3.84 4.95; H5 -2.22 -4.14 4.43; C6 -1.98 -2.29 5.55; H7 -2.26 -2.78 6.51; H8 -2.91 -1.84 5.16; C9 -1.00 -1.19 5.84; C10 0.40 -1.31 6.08; H11 0.98 -2.24 6.04; C12 0.93 -0.01 6.30; H13 1.98 0.23 6.49; C14 -0.15 0.94 6.28; H15 -0.07 2.01 6.45; C16 -1.33 0.21 5.98; H17 -2.34 0.63 5.88; C18 1.95 3.50 3.60; H19 1.94 2.98 4.58; H20 2.07 4.58 3.77; H21 2.84 3.14 3.06; C22 0.68 3.19 2.87; H23 0.88 4.43 1.68; H24 -0.18 3.82 3.10; C25 0.39 1.87 2.46; C26 1.19 0.69 2.85; H27 2.27 0.71 2.98; C28 0.42 -0.51 2.64; H29 0.80 -1.53 2.54; C30 -0.95 -0.06 2.61; H31 -1.81 -0.73 2.54; C32 -1.03 1.38 2.20; H33 -1.78 1.96 2.76; Al(s) 0.61 4.96 0.11; Al(s) 1.31 2.05 0.16; Al(s) -1.54 1.57 0.20"}}, "notes": ["Ni(EtCp)2* is taken as it lands from the gas, with no full bond from its Ni to the slab. A form with one may be much lower, and may be the one in which it lands on another face.", "Whatever has over nine atoms other than H is in a wider cell than the rest. Each energy is taken against its own cell's clean slab."], "run_times": ["a search for a fragment's poses with the learned potential PET-MAD (177 atoms): 2,624 s on 16 vCPUs (Intel Xeon).", "a search for a step's saddles with the learned potential PET-MAD (177 atoms): 3,878 s on 16 vCPUs (Intel Xeon).", "rev-vdW-DF2 search for a saddle and its ends in our DFT code, with the learned potential PET-MAD choosing the steps, 2 runs (177 atoms): 1,510 to 2,805 s each on 16 vCPUs (AMD EPYC).", "rev-vdW-DF2 relaxation of a slab in our DFT code (144 atoms): 128 s on 16 vCPUs (Intel Xeon).", "a run of our DFT code that needed more memory, 2 runs (144 to 177 atoms): 263 to 572 s each on 16 vCPUs (Intel Xeon).", "rev-vdW-DF2 single point on a slab in our DFT code, with a search for lower electronic states, 2 runs (144 to 177 atoms): 324 to 515 s each on 32 vCPUs (AMD EPYC).", "r²SCAN+rVV10 single point on a slab in our DFT code, with a search for lower electronic states, 2 runs (144 to 177 atoms): 352 to 364 s each on 16 vCPUs (AMD EPYC, Intel Xeon).", "optB88-vdW single point on a slab in our DFT code, with a search for lower electronic states, 2 runs (144 to 177 atoms): 176 to 301 s each on 16 vCPUs (Intel Xeon).", "RPBE single point on a slab in our DFT code, with a search for lower electronic states, 2 runs (144 to 177 atoms): 220 to 268 s each on 16 vCPUs (Intel Xeon).", "rev-vdW-DF2 single point on a slab in our DFT code, with a search for lower electronic states (144 atoms): 91 s on 16 vCPUs (Intel Xeon).", "searches for saddles and their ends with a learned potential, and not DFT (177 atoms): 25 s on one shared H100.", "rev-vdW-DF2 force constants of an adsorbate by finite differences in our DFT code, 6 runs (177 atoms): 1,404 to 4,088 s each on 16 vCPUs (AMD EPYC, Intel Xeon)."]}